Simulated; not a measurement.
{"formula": "TiSnO3", "space_group": "P2_1/m", "property": "point defect", "of": {"defect": "N on O's site", "site": ["O", "2e", 0.3091, 0.25, 0.3865]}, "method": {"name": "HSE06 supercell at one k-point, with the atoms held where r²SCAN+rVV10 left them after a search in PBEsol, and corrected for its size", "program": "VASP 6.6.1, with our DFT code for the band gap and the permittivities, and pydefect 0.10.1 for the correction"}, "notes": ["Charges from +3 to −1 were calculated, in a supercell of 60 atoms whose images lie 9.6 Å apart. There, at one mean-value k-point, away from Γ, VASP relaxed 17 defect structures with PBEsol, and then, with r²SCAN+rVV10, the best at each charge that the defect held. A relaxation stops, often at its first step in the second functional, once it is predicted to gain under 4 meV more in the first or 8 meV in the second, and that gain is counted. One that runs out of steps may have up to 50 meV left. The size correction (after Kumagai and Oba) uses a static permittivity of 11 to 38 by axis. Of three sites it is on the one that is lowest at a charge of −1, by 0.00 and 0.36 eV in PBEsol. Its other charges were started only there, and on another site its levels may differ.", "VASP then ran HSE06 on six of the defect's structures and on the perfect cell, with the atoms held. Those are the states that were stable in r²SCAN or might become so, and the hybrid hasn't tested any other charge. The valence-band top is the perfect cell's highest level, moved by r²SCAN's step from its k-point to the true top, and the gap of 3.1 eV is HSE06's by our DFT code. These values leave out spin–orbit coupling, which hardly changes the ground state's gap.", "Only the nearest neighbours are listed, so longer bonds may be left out.", "The remaining notes are on the crystal's structure and ground state.", "The gap in r²SCAN+rVV10 is typically 20 to 30% too narrow, by our tests."], "caution": "Some of these results are doubtful; see the notes after them.", "structure": {"cell": {"a": 6.151, "b": 3.658, "c": 6.702, "beta": 111.4}, "sites": [["Ti", "2e", 0.0178, 0.25, 0.1936], ["Sn", "2e", 0.4196, 0.25, 0.7225], ["O", "2e", 0.0532, 0.25, 0.902], ["O", "2e", 0.3091, 0.25, 0.3865], ["O", "2e", 0.8059, 0.25, 0.3269]], "relaxed_in": "r²SCAN+rVV10", "starting_structure": "a calculated one from the Alexandria database"}, "values": {"host_band_gap_eV": 3.09, "stable_charges": [3, 2, 1, -1], "transition_levels": [{"charges": "+3/+2", "above_valence_band_eV": 0.16, "below_conduction_band_eV": 2.92}, {"charges": "+2/+1", "above_valence_band_eV": 0.27, "below_conduction_band_eV": 2.81}, {"charges": "+1/-1", "above_valence_band_eV": 0.84, "below_conduction_band_eV": 2.24}]}, "ground_state": {"method": "r²SCAN+rVV10", "program": "our DFT code", "energy_above_hull_meV_per_atom": 68, "magnetic_order": "none"}, "notes_on_the_results": {"notes": ["As the Fermi level rises through the gap, the defect's charge goes from +3 to +2, then +1, then −1. (+3/+2) lies 0.16 eV above the valence-band top and 2.92 eV below the conduction-band bottom. (+2/+1) lies 0.27 eV above the valence-band top and 2.81 eV below the conduction-band bottom. (+1/−1) lies 0.84 eV above the valence-band top and 2.24 eV below the conduction-band bottom. It takes more than one electron at once (negative U), and there the charge 0 lies 0.20 eV higher.", "Counting from the valence-band top, the study from r²SCAN+rVV10's energies, in the same gap, has (+3/+2) at 0.08 eV; (+2/+1) at 0.24 eV; (+1/−1) at 0.74 eV.", "At a charge of −1, it has 1 Ti at 1.85 Å and 1 Sn at 2.14 Å, where O had 1 Ti at 1.79 Å and 1 Sn at 2.10 Å. At a charge of +1, it has 1 Ti at 1.92 Å and 2 Sn at 2.11 to 2.27 Å, where O had 1 Ti at 1.79 Å and 1 Sn at 2.10 Å, and lies 0.4 Å off the site. At a charge of +2, with one unpaired electron and 46% of the atoms' spin on one Sn, it has 1 Ti at 1.94 Å and 2 Sn at 2.14 Å, where O had 1 Ti at 1.79 Å and 1 Sn at 2.10 Å, and lies 0.4 Å off the site. At a charge of +3, it has 1 Ti at 1.99 Å and 3 Sn at 2.16 to 2.40 Å, where O had 1 Ti at 1.79 Å and 1 Sn at 2.10 Å, and lies 0.4 Å off the site.", "That near the valence-band top, and at so high a charge, (+3/+2) and (+2/+1) may not lie in the gap at all, given the error of the correction for the cell's size.", "The charge +2 is stable by only 0.06 eV, which is within this method's error, so it may not be stable at all. In the study in r²SCAN, the last hole at a charge of +3 and +2 is bound hardly more deeply, if at all, than one that traps itself in the perfect crystal, which gains perhaps 0.30 eV with its self-interaction avoided. So it may belong or pass to the host, and those charges may not be stable. In such a compound of Ti, HSE06's gap may be too wide as well as too narrow, and the levels' depths err with it.", "The remaining notes are on the crystal's structure and ground state.", "Another structure of this formula, one from the Materials Project in space group R-3, lies 41 meV per atom below the crystal."], "on_the_method": {"known_error": "Only two deep acceptors' levels were checked, which were 0.06 and 0.13 eV deeper than measured."}}, "run_times": {"this_property": ["Our DFT code, r²SCAN single point, 2 runs (10 atoms): 5 s (80 k-points) and 7 s (270 k-points) on 4 vCPUs (AMD EPYC).", "Our DFT code, r²SCAN single point with band energies, 2 runs (10 atoms, 80 k-points): 5 s (bands at 19 k-points) and 9 s (bands at 138 k-points) on 4 vCPUs (AMD EPYC).", "Our DFT code, HSE06 single point with band energies (10 atoms, 80 k-points, bands at 5 k-points): 61 s on 16 vCPUs (AMD EPYC).", "Our DFT code, r²SCAN single point with band energies (10 atoms, 128 k-points, bands at 4 k-points): 8 s on 4 vCPUs (AMD EPYC).", "Our DFT code, r²SCAN DFPT Γ-point phonons, permittivity and Born charges with their ground state (10 atoms, 96 k-points, further k-points of its own for the field's response): 33 s on 16 vCPUs (Intel Xeon).", "pydefect, finite-size charge corrections, 29 runs: 2 to 3 s each on 4 vCPUs, summing to 64 s.", "Its runs, timed or not, include those on the perfect crystal, and the semilocal search for the defect's structures."]}}